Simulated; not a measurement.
{"formula": "LiVN2", "space_group": "Pna2_1", "property": "orbital make-up of the electronic states", "method": {"name": "r²SCAN, with Löwdin's projections of the states", "program": "our DFT code", "known_error": "In our tests on 61 crystals, our DFT code and VASP agreed within 0.05 eV on a centre and 1 point on a share nine times in ten, but another choice of orbitals often changes a share by 10 to 60% of itself, and typically moves a centre by 0.1 eV, or by 0.3 for an early metal's d and 0.7 for a metal's p."}, "notes": ["Our DFT code projects the states on free atoms' orbitals, made orthogonal by Löwdin's method, and our own script averages over energy, so counts and shares are approximate.", "A shell's centre is the mean energy of the middle 80% of its filled states, over all its element's atoms, and its marks are the means around their 10% and 90% points. Its count includes its share of the bonds, so a formally empty shell has one too.", "What a shell has below the lowest energy that is counted, as in the 2s bands of N, O and F, is left out, so its count can be short.", "Energies are from the valence-band top, and states are counted down to −12 eV. A shell may have gaps between its marks, so its centre is a mean and needn't be a level. Weight in a distant band can pull a mark far out, and the centre too.", "The shares of the highest filled and the lowest empty state are means over any states that are degenerate with them. Those within 0.3 eV can differ, since a flatter band nearby can outweigh that state.", "The rest of the states lies in shells that aren't named, such as most elements' outer s, or in no orbital, as between the atoms. Most metals' empty p shells aren't projected on, so their neighbours' counts and shares take in part of that weight.", "The remaining notes are on the crystal's structure and ground state.", "The gap in r²SCAN is typically 20 to 30% too narrow, by our tests."], "structure": {"cell": {"a": 5.417, "b": 6.589, "c": 5.018}, "sites": [["Li", "4a", 0.0819, 0.123, 0], ["V", "4a", 0.0744, 0.6254, 0.0134], ["N", "4a", 0.0543, 0.5997, 0.3677], ["N", "4a", 0.1047, 0.154, 0.4246]], "relaxed_in": "r²SCAN", "starting_structure": "a calculated one from the Materials Project"}, "values": {"filled_shells": {"V 3d": {"electrons_per_atom": 3.1, "centre_eV": -3.06, "lower_mark_eV": -3.9, "upper_mark_eV": -1.4}, "N 2p": {"electrons_per_atom": 4.2, "centre_eV": -2.36, "lower_mark_eV": -3.8, "upper_mark_eV": -0.6}}, "shares_within_0.3_eV_of_the_valence_band_top_percent": {"N 2p": 91, "V 3d": 6, "the rest": 3}, "shares_within_0.3_eV_of_the_conduction_band_bottom_percent": {"V 3d": 90, "N 2p": 7, "the rest": 3}, "shares_of_the_highest_filled_state_percent": {"N 2p": 90, "V 3d": 7, "the rest": 3}, "shares_of_the_lowest_empty_state_percent": {"V 3d": 97, "N 2p": 2, "the rest": 1}}, "ground_state": {"method": "r²SCAN", "program": "our DFT code", "energy_above_hull_meV_per_atom": 0, "magnetic_order": "none"}, "run_times": {"this_property": ["Our DFT code, r²SCAN single point with density of states (16 atoms, 100 k-points, 990-point k-mesh for the density of states): 19 s on 16 vCPUs (AMD EPYC)."]}}